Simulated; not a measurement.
{"formula": "Li3Sr2TaN4", "space_group": "Pnnm", "property": "electric field gradients and quadrupole couplings", "method": {"name": "r²SCAN", "program": "dft", "known_error": "In our tests on 74 crystals, 83 quadrupole couplings of various elements lay typically 10% from the measured ones, and within 25% four times in five, though small ones can be far off."}, "notes": ["The gradients are for atoms at rest. Vzz is the tensor's principal value of largest size. A coupling is the size of eQVzz/h, for the isotope's tabulated quadrupole moment Q (Stone, IAEA, INDC(NDS)-0833, 2021). A site's number counts its element's sites in the structure's order.", "Spin–orbit coupling is left out, which can move the gradients at and beside Ta. In our tests it moved some heavy elements' by next to nothing, and Bi's in Bi₂Se₃ by over half.", "The remaining notes are on the crystal's structure and ground state.", "The gap in r²SCAN is typically 20 to 30% too narrow, by our tests."], "caution": "Some of these results are doubtful; see the notes after them.", "values": {"sites": {"Li1": {"Vzz_1e21_V_per_m2": -0.28, "asymmetry": 0.87, "isotope": "7Li", "quadrupole_coupling_size_MHz": 0.272, "highest_NQR_line_MHz": 0.152}, "Li2": {"Vzz_1e21_V_per_m2": 0.2, "asymmetry": 0.2, "isotope": "7Li", "quadrupole_coupling_size_MHz": 0.194, "highest_NQR_line_MHz": 0.097}, "Sr1": {"Vzz_1e21_V_per_m2": 5.97, "asymmetry": 0.61, "isotope": "87Sr", "quadrupole_coupling_size_MHz": 44.0, "highest_NQR_line_MHz": 7.1}, "Sr2": {"Vzz_1e21_V_per_m2": -5.25, "asymmetry": 0.81, "isotope": "87Sr", "quadrupole_coupling_size_MHz": 38.7, "highest_NQR_line_MHz": 6.09}, "Ta": {"Vzz_1e21_V_per_m2": 16.8, "asymmetry": 0.03, "isotope": "181Ta", "quadrupole_coupling_size_MHz": 1287, "highest_NQR_line_MHz": 276}, "N1": {"Vzz_1e21_V_per_m2": -1.75, "asymmetry": 0.35, "Vzz_axis": "towards a neighbouring Ta", "isotope": "14N", "quadrupole_coupling_size_MHz": 0.866, "highest_NQR_line_MHz": 0.726}, "N2": {"Vzz_1e21_V_per_m2": -2.69, "asymmetry": 0.26, "Vzz_axis": "towards a neighbouring Ta", "isotope": "14N", "quadrupole_coupling_size_MHz": 1.33, "highest_NQR_line_MHz": 1.08}, "N3": {"Vzz_1e21_V_per_m2": 2.18, "asymmetry": 0.93, "Vzz_axis": "at 82° to its shortest bond (to Ta)", "isotope": "14N", "quadrupole_coupling_size_MHz": 1.08, "highest_NQR_line_MHz": 1.06}}}, "structure": {"cell": {"a": 8.683, "b": 8.973, "c": 6.977}, "sites": [["Li", "4g", 0.2043, 0.422, 0], ["Li", "8h", 0.0205, 0.3661, 0.2388], ["Sr", "4e", 0, 0, 0.2607], ["Sr", "4g", 0.2403, 0.7525, 0], ["Ta", "4g", 0.2864, 0.1373, 0], ["N", "4g", 0.0754, 0.2217, 0], ["N", "4g", 0.4534, 0.2827, 0], ["N", "8h", 0.1975, 0.5193, 0.2653]], "relaxed_in": "r²SCAN", "starting_structure": "a calculated one from the Materials Project"}, "ground_state": {"method": "r²SCAN", "program": "dft", "energy_above_hull_meV_per_atom": 0, "magnetic_order": "none"}, "notes_on_the_results": {"notes": ["By Löwdin's projections, N1's p orbital along the axis of Vzz holds 1.47 electrons, and the two across it 1.47 each on average; N2's p orbital along the axis of Vzz holds 1.44 electrons, and the two across it 1.44 each on average; N3's p orbital along the axis of Vzz holds 1.44 electrons, and the two across it 1.50 each on average. These counts move charge from anions to cations, so they compare only between sites with like neighbours, and to about 0.03 electron. In our tests an imbalance of under 0.2 electron followed the gradient poorly.", "Where the asymmetry is near 1, Vzz's sign and axis say little."]}, "run_times": {"this_property": ["r²SCAN single point with electric field gradients (40 atoms, 72 k-points): 13 s on 16 vCPUs (AMD EPYC).", "r²SCAN single point (40 atoms, 72 k-points): 28 s on 16 vCPUs (AMD EPYC).", "Together these used 11 vCPU-minutes."]}}